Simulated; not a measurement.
{"formula": "TlErF4", "space_group": "Cmcm", "property": "refractive index and optical absorption", "method": {"name": "r²SCAN by independent particles, moved to HSE06's gap, without excitons, local fields, phonons or spin–orbit coupling", "program": "our DFT code", "known_error": "We have no test with 4f electrons held in the core, and in our tests on 54 other crystals with direct gaps over 1.2 eV, it missed the refractive index measured below the gap by 3% on average."}, "notes": ["If p, d or f levels of Tl form a band edge, spin–orbit coupling mixes them, which can brighten a weak or forbidden transition, though not one that parity forbids, and can shrink the spread between polarisations. The 4f electrons of Er are held in the core, so every transition from or to them is missing, and the real crystal can absorb light below these onsets.", "The onsets rest on HSE06's gap, which is too narrow in such halides, and leave out excitons, which lower a real edge and so take back part of that error. In our tests on five, that gap lay from 1.5 eV under the measured edge of absorption to 0.3 above it.", "In our tests on five halides of Tl or Pb, HSE06's gap with the coupling was 0.4 to 1.0 eV narrower than the measured one.", "Coordinates of k are in the reciprocal axes of the conventional cell.", "The remaining notes are on the crystal's structure and ground state.", "Er is calculated as trivalent, with its 4f electrons held in the core, so their moment and levels are left out. Its PAW file is pslibrary's, regenerated with an added f projector that was set by agreement with VASP.", "The gap in r²SCAN is usually too narrow, but the 4f levels that are left out, above all Pr's and Tb's, can really lie inside a wide gap, and make the real one narrower still.", "With spin–orbit coupling a gap in r²SCAN is usually too narrow, so it needn't be nearer the real one than the gap without.", "The ground state's values with spin–orbit coupling are our DFT code's without it, plus the changes that VASP finds in r²SCAN, since our DFT code can't add it with our PAW files that hold 4f electrons in the core."], "caution": "Some of these results are doubtful; see the notes after them.", "structure": {"cell": {"a": 4.304, "b": 13.144, "c": 8.328}, "sites": [["Tl", "4c", 0, 0.2706, 0.25], ["Er", "4a", 0, 0, 0], ["F", "4b", 0, 0.5, 0], ["F", "4c", 0, 0.0434, 0.25], ["F", "8f", 0, 0.1562, 0.5615]], "relaxed_in": "r²SCAN", "starting_structure": "a calculated one, made by putting other elements into a structure from the Materials Project or the Crystallography Open Database and relaxing it with the learned potential PET-OMat"}, "values": {"refractive_index_at_long_wavelengths": 1.59, "electronic_permittivity": 2.52, "refractive_index_at_589_nm": 1.61, "refractive_index_at_589_nm_by_polarisation": {"along a": 1.61, "along b": 1.62, "along c": 1.6}, "birefringence_at_long_wavelengths": 0.019, "birefringence_at_589_nm": 0.021, "abbe_number": 42, "onset_of_direct_absorption_at_1_per_μm_eV": 6.02, "onset_above_band_gap_eV": 0.61, "onset_of_direct_absorption_at_10_per_μm_eV": 6.48, "direct_absorption_at_589_nm_per_μm": 0, "efficiency_of_an_ideal_solar_cell_0.5_μm_thick_by_direct_absorption_percent": 0.0}, "ground_state": {"method": "r²SCAN", "program": "our DFT code", "energy_above_hull_meV_per_atom": 84, "magnetic_order_without_4f_moments": "none"}, "notes_on_the_results": {"notes": ["Every transition is moved up by 0.77 eV, which makes the least direct gap 5.72 eV, as in HSE06. The band gap in HSE06 is 5.41 eV, and without phonons nothing is absorbed between the two.", "The transition across r²SCAN's least direct gap, at the zone-boundary point k = (0, 1, 0), is forbidden or nearly so: its Kane energy 2|p|²/m is under 0.01 eV. The first transition at that point whose mean Kane energy is 1 eV or more lies 0.28 eV higher.", "Some polarisation reaches 1 per μm at 5.99 eV, and at 6.48 eV all of them do, a spread of 0.49 eV. By axis, it is first reached at 6.45 eV along a, 5.99 eV along b and 6.48 eV along c.", "Up to 13 eV, the mean ε₂, smoothed by 0.1 eV, has peaks of 2.8 at 6.9 eV, 2.5 at 8.9 eV, 2.4 at 9.4 eV and 2.3 at 10.5 eV.", "Spin–orbit coupling, which is left out, narrows the least direct gap by an estimated 0.12 eV, and may move the onsets by as much.", "The remaining notes are on the crystal's structure and ground state.", "Another structure of this formula, one from Alexandria in space group Cmcm too but with its atoms arranged differently, lies 15 meV per atom below the crystal.", "The ground state's band edges weren't searched for again with spin–orbit coupling, so its gap with that may be too wide."]}, "run_times": {"this_property": ["Our DFT code, HSE06 single point with band energies (12 atoms, 36 k-points, bands at 3 k-points): 55 s on 16 vCPUs (Intel Xeon).", "Our DFT code, r²SCAN single point with independent-particle optics (12 atoms, 80 k-points, 40-point k-mesh for the optics, 108 bands, k·p interpolation between the k-points): 83 s on 4 vCPUs (Intel Xeon).", "Our DFT code, r²SCAN single point with independent-particle optics (12 atoms, 80 k-points, 1 k-point for the optics, 38 empty bands): 30 s on 4 vCPUs (Intel Xeon).", "Together these used 22 vCPU-minutes."]}}